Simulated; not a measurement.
{"formula": "Ti3Au4Sn4", "space_group": "I-42m", "property": "band gap under pressure", "method": {"name": "r²SCAN, from cells of slightly less and more volume with the shape and atoms relaxed, at 0 K", "program": "dft", "known_error": "In our tests of r²SCAN on nine mostly stiff crystals without moments, the gap's dE/d ln V was on average 1.0 eV from the measured one and its dE/dP 7 meV per GPa, though a soft crystal's error per GPa can be many times that."}, "notes": ["The slopes leave out spin–orbit coupling, which can change them.", "The remaining notes are on the crystal's structure and ground state.", "In an intermetallic compound, boride, carbide or silicide of a transition metal, the gap in r²SCAN can be too wide as well as too narrow."], "caution": "Some of these results are doubtful; see the notes after them.", "structure": {"cell": {"a": 6.283, "c": 12.554}, "sites": [["Ti", "2a", 0, 0, 0], ["Ti", "4d", 0, 0.5, 0.25], ["Au", "8i", 0.2337, 0.2337, 0.1288], ["Sn", "4c", 0, 0.5, 0], ["Sn", "4e", 0, 0, 0.2687]], "relaxed_in": "r²SCAN", "starting_structure": "a calculated one from the Open Quantum Materials Database"}, "values": {"gap_slope_with_pressure_meV_per_GPa": 6.8, "gap_slope_with_log_volume_eV": -0.72, "least_direct_gap_slope_with_log_volume_eV": -1.05, "hydrostatic_bulk_modulus_GPa": 106}, "ground_state": {"method": "r²SCAN", "program": "dft", "energy_above_hull_meV_per_atom": 0, "band_gap_eV": 0.46, "band_gap_with_spin_orbit_eV": 0.42, "magnetic_order": "none"}, "notes_on_the_results": {"notes": ["With 2% less and more volume (steps of 0.02 in ln V), and the shape and atoms relaxed, the pressure changes by +2.23 and −2.02 GPa, which is a bulk modulus of 106 GPa. Each 1% of volume changes a by 0.31% and c by 0.38%.", "The r²SCAN gap changes by +14 meV when squeezed and by −14 meV when stretched, so dE/d ln V is −0.72 eV and dE/dP is 6.8 meV per GPa.", "The least direct gap changes by +22 meV when squeezed and by −21 meV when stretched, so its dE/d ln V is −1.05 eV and its dE/dP is 9.9 meV per GPa.", "A slope of under 1 eV in the volume is within the method's error, so even its sign is unsure."]}, "run_times": {"this_property": ["r²SCAN relaxation in a fixed cell, 5 runs (11 atoms, 147 k-points): from 6 s (1 step) to 13 s (3 steps) on 16 vCPUs, summing to 52 s.", "r²SCAN single point with band energies, 3 runs (11 atoms, 5×5×5 k-mesh, bands at 33 k-points): 48 to 51 s each on 4 vCPUs (Intel Xeon), summing to 2.5 min.", "Together these used 24 vCPU-minutes."]}}